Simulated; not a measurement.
{"what": "Modifying a surface, as before an etch: added HCl, on hydroxylated rutile SnO₂(110), with 4.7 terminal OH and 4.7 bridging OH per nm²", "coverage": "6 HCl molecules in the cell, which is 4.7 per nm², or 1 for each (1×1) cell of the unreconstructed face", "series": "The coverage changes, through 1, 2, 4, 6 and 8 in the cell.", "method": "Plane-wave PAW DFT in our DFT code, with a smooth cutoff centred on 570 eV, a Γ-centred 2×2 mesh, a dipole correction, and Gaussian smearing of 0.02 eV, extrapolated to zero. Slabs and gases were relaxed in r²SCAN+rVV10. RPBE, rev-vdW-DF2 and HSE06 are single points on the r²SCAN+rVV10 structures and lattice, and of those only rev-vdW-DF2 has dispersion. The cell keeps the untreated lattice, so a modified layer can be strained. Energies have no zero-point, thermal or spin–orbit terms, and none is a barrier. Each slab's energy had a search for lower electronic states, spin-polarised ones included (a lighter one in HSE06). Each gas is the lowest of a few shapes, in each functional's own lowest spin, which needn't be the measured ground state.", "starting_surface": "Sn₄₈H₂₄O₁₀₈, over 128.8 Å². The slab was cut from the bulk crystal, with 4 trilayers, of which the lowest 2 are held. Water was split on it, at places that were sought with the learned potential PET-MAD and ranked in r²SCAN+rVV10. Its back has the same ending, which is held too. Binding on this face changes with the number of layers. On the bare slab, split water is bound about 0.1 eV (6%) more weakly than with five or six.", "search": "Basin hopping with short anneals, on the learned potentials PET-MAD-XS and PET-MAD-S (1.6), which have no spin, tried 14,989 structures, with the added atoms on the surface, in its bonds and beneath it. The lowest structures at a lower coverage (repeated at other sites) and with other added elements were also tried here, first on a learned potential. The surface's own atoms could move, but none was added or lost. A structure didn't count if a molecule had come off (but for a hydride that hydrogen bonds hold), if two like added atoms had bonded, if one lay among the held atoms, or if it stood over 6 Å above the starting top. DFT calculated 16 of them and relaxed 11, with PET-MAD-S choosing the optimiser's steps. The lowest in this cell needn't be the real surface's form, nor one that it can reach.", "known_errors": "This surface's values haven't been checked against measurements. On elemental metals, r²SCAN+rVV10 overbound 14 measured adatoms by a mean 12% of their bonds (0.41 eV), and RPBE erred by 5%. Against nine measured enthalpies of reactions among main-group gases, the bare electronic energies were off by a mean 2% (0.16 eV) in r²SCAN+rVV10, 8% in RPBE, 5% in rev-vdW-DF2 and 2% in HSE06. Against four of tungsten's fluorides, which also lack spin–orbit coupling, r²SCAN+rVV10 overbound by a mean 7% (0.9 eV). Removal energies haven't been checked against measurements, and aren't etch rates. They can jump by several eV between coverages, with how well the hole heals. Of about 1,600 whose remaining atoms another calculation also reached, a fifth were over 10% lower with the rest in its lowest known form. RPBE's removal energies can be far below the others'. In one test each on Si, TiN and HfO₂, relaxing the slabs in RPBE at its own volume raised them by 1, 5 and 19% (up to 0.65 eV), which closed under a fifth of that difference. A second search, twice as hard and from another seed, ended over 0.05 eV a cell above or below the first in 3 of 78 plain overlayers, and in 33 of 76 rebuilt layers. Those 33 differed by a median 3% of the mean reaction energy (0.04 eV), and four by over 10%. On the same structures and one k-point, VASP differed from our DFT code by a mean 0.7% in both 173 reaction energies (0.01 eV) and 100 removal energies (0.03 eV).", "lowest_structure_in_r²SCAN+rVV10": "The added atoms lie on the surface, and break none of its back bonds. Still whole: 0 of the 6 HCl. Formed, and still on the surface: 6 H₂O (2 bonded to an atom of the surface).", "reaction_energies_eV (negative is downhill)": [{"reaction": "HCl(g) → HCl(surface, split or whole)", "mean_from_the_starting_surface": {"r²SCAN+rVV10": -1.08, "RPBE": -0.6, "rev-vdW-DF2": -0.97, "HSE06": -0.9}, "methods_on_its_sign": "they agree", "mean_from_4_to_6_in_the_cell": {"r²SCAN+rVV10": -1.06, "RPBE": -0.55, "rev-vdW-DF2": -0.95, "HSE06": -0.86}}], "taking_off_an_atom": {"about": "The energy to take one atom of the surface into the gas, alone or with ligands from within 5 Å. PET-MAD-S ranked up to 12 unlike atoms that have enough within that reach, mostly with only their own and the nearest others, and DFT relaxed what the easiest of those left behind. That had no further search, so each value is an upper bound on its reaction's energy in this cell. A lone atom was taken from a modified site. Bonds and moves are net changes, since a like atom can drop into the hole. Only these products were tried.", "from_this_surface": [{"leaves_as": "H₂O(g)", "its_unpaired_electrons_in_r²SCAN+rVV10": 0, "energy_eV": {"r²SCAN+rVV10": 0.89, "RPBE": 0.49, "rev-vdW-DF2": 0.81, "HSE06": 0.74}, "methods_on_the_sign": "they agree", "its_ligands": "It had 2 of its 2 ligands already.", "atoms_tried": 12, "largest_move_of_the_rest_Å": 0.77}]}, "the_modified_layer": {"about": "All in r²SCAN+rVV10, as means over each group. For the surface's own atoms, two numbers are the values before and after the modification. Bonds are judged by distance. A back bond joins two of the starting surface's atoms, other than H and terminal groups, and counts as broken once it's 25% longer or another atom has gone into it. ICOHP (more negative for a stronger covalent bond, and not a bond energy) and the bond order ICOBI come from our DFT code's own, still provisional projection, and compare only between bonds of the same elements. Bader's charges are left out where their basins are in doubt. Löwdin's depend on the projection, and show only trends.", "added_atoms": [{"atoms": "4 Cl, bonded to 1 Sn", "height_over_those_Å": 2.41, "Bader_charge_e": -0.62, "Löwdin_charge_e": -0.36, "Cl–Sn": {"length_Å": 2.411, "ICOHP_eV": -4.88, "ICOBI": 0.64}}, {"atoms": "2 Cl, held by hydrogen bonds alone", "Bader_charge_e": -0.72, "Löwdin_charge_e": -0.52}, {"atoms": "6 H, bonded to 1 O", "height_over_those_Å": 0.24, "Bader_charge_e": 0.62, "Löwdin_charge_e": 0.41, "H–O": {"length_Å": 0.979, "ICOHP_eV": -8.87, "ICOBI": 0.75}}], "lowest_and_highest_added_atom_over_the_starting_top_Å": [-0.06, 1.54], "mean_distance_to_the_nearest_like_added_atom_Å": {"H": 3.9, "Cl": 3.59}, "the_surface's_atoms": [{"atoms": "2 O, bonded to 1 H of the added atoms", "rise_Å": 0.12, "Bader_charge_e": [-1.24, -1.24], "change_of_Löwdin_charge_e": 0.17}, {"atoms": "4 lifted O, bonded to 1 H of the added atoms", "rise_Å": 1.75, "Bader_charge_e": [-1.24, -1.19], "change_of_Löwdin_charge_e": 0.14}, {"atoms": "4 Sn, bonded to 1 Cl of the added atoms", "rise_Å": 0.03, "Bader_charge_e": [2.6, 2.54], "change_of_Löwdin_charge_e": -0.1, "back_bonds_an_atom": {"before": 5.0, "kept": 5.0}, "kept_back_bonds": {"to": "O", "length_Å": [2.078, 2.073], "ICOHP_eV": [-4.54, -4.51], "ICOBI": [0.476, 0.478]}}], "broken_back_bonds_in_the_cell": 0, "held_by_hydrogen_bonds_alone": {"H₂O": 4, "Cl⁻": 2}}, "levels_eV": {"about": "The edges are the highest filled and lowest empty levels on the mesh, from the vacuum over the top face. The whole slab's are often states of its untreated back, so the upper half's take only levels with a third or more of their weight above about the starting slab's middle, and can jump by 1 eV or more as a level crosses that share. They are a thin slab's, which may be surface states, and aren't the bulk's ionisation energy or electron affinity.", "edges": {"r²SCAN+rVV10": {"before": {"whole_slab": [-7.49, -5.21], "upper_half": [-7.49, -5.21]}, "after": {"whole_slab": [-7.78, -5.83], "upper_half": [-7.78, -5.83]}}, "HSE06": {"before": {"whole_slab": [-8.39, -5.0], "upper_half": [-8.39, -5.0]}, "after": {"whole_slab": [-8.43, -5.67], "upper_half": [-8.43, -5.67]}}}, "rise_of_the_vacuum_level_over_the_held_atoms'_potential": {"r²SCAN+rVV10": 0.65, "RPBE": 0.67, "rev-vdW-DF2": 0.6, "HSE06": 0.69}}, "other_structures": {"others_that_r²SCAN+rVV10_relaxed_to_within_0.01_to_0.2_eV_a_cell": 9, "some_with_other_sites_or_bonds (which needn't be the next lowest)": [{"r²SCAN+rVV10_energy_above_this_one_eV_a_cell": 0.05, "added_atoms": "6 H bonded to 1 O; 3 Cl bonded to 1 Sn; 3 Cl held by hydrogen bonds alone. Broken bonds of the surface's own: 0."}, {"r²SCAN+rVV10_energy_above_this_one_eV_a_cell": 0.5, "added_atoms": "6 H bonded to 1 O; 3 Cl bonded to 1 Sn; 2 Cl held by hydrogen bonds alone; 1 Cl bonded to 2 Sn. Broken bonds of the surface's own: 2."}]}, "structure": {"about": "Relaxed in r²SCAN+rVV10, in Cartesian Å, and without its 126 deepest atoms.", "cell": [[11.709, 0.0, 0.0], [4.018, 10.997, 0.0], [0.0, 0.0, 34.0]], "added": ["H 0.78 0.77 18.44", "H 12.64 10.27 18.44", "H 8.66 6.27 18.44", "H 4.71 4.80 18.40", "Cl 9.71 8.20 18.38", "Cl 1.83 2.69 18.38", "Cl 3.14 6.48 16.95", "Cl 6.99 0.97 16.95", "Cl 9.88 2.80 16.95", "Cl 6.03 8.31 16.95", "H 13.10 5.40 16.84", "H 9.25 10.90 16.84"], "others": ["H 11.78 8.99 18.40", "H 3.90 3.49 18.39", "H 4.99 10.22 18.33", "H 8.87 4.73 18.31", "O 12.68 9.33 18.22", "O 4.79 3.85 18.21", "O 4.34 10.93 18.20", "O 8.21 5.44 18.19", "H 8.69 9.47 17.14", "H 12.54 3.96 17.14", "H 7.97 5.48 16.77", "H 4.11 10.98 16.77", "H 12.96 9.24 16.76", "H 5.08 3.74 16.76", "H 10.27 7.60 16.67", "H 2.40 2.10 16.67", "O 12.37 4.78 16.58", "O 8.53 10.28 16.58", "O 10.53 7.27 15.74", "O 2.66 1.77 15.74", "O 5.23 3.65 15.74", "O 13.10 9.15 15.74", "O 7.85 5.53 15.73", "O 11.70 0.03 15.73", "Sn 5.93 8.26 14.56", "Sn 9.78 2.76 14.56", "Sn 7.15 0.94 14.53", "Sn 3.30 6.44 14.53", "O 8.02 8.13 14.51", "O 11.86 2.63 14.51", "O 2.73 4.44 14.51", "O 10.59 9.94 14.51", "O 5.36 6.27 14.50", "O 9.20 0.77 14.50", "Sn 6.54 4.60 14.47", "Sn 14.40 10.10 14.47", "Sn 12.38 4.61 14.45", "Sn 8.54 10.11 14.45", "O 7.72 2.92 14.45", "O 3.87 8.42 14.45", "Sn 9.16 6.43 14.44", "Sn 1.30 0.93 14.44", "Sn 11.78 8.27 14.44", "Sn 3.92 2.77 14.44", "O 12.94 6.58 14.43", "O 5.08 1.08 14.43", "O 10.34 4.76 14.43", "O 6.50 10.25 14.43", "O 13.09 9.20 13.16", "O 5.23 3.70 13.16", "O 7.83 5.54 13.16", "O 11.67 0.04 13.16", "O 10.46 7.36 13.15", "O 2.60 1.86 13.15"]}, "run_times": ["r²SCAN+rVV10 relaxation of the starting surface in our DFT code, with other functionals' single points (180 atoms): 3,320 s on 16 vCPUs (Intel Xeon).", "r²SCAN+rVV10 relaxations of a gas in our DFT code, with other functionals' single points, 2 runs (2 to 3 atoms): 291 to 800 s each on 8 vCPUs (AMD EPYC).", "relaxations with the treatment undone, on the learned potential PET-MAD-S (1.6): 53 s on 16 vCPUs (Intel Xeon).", "HSE06 single points in our DFT code, from r²SCAN+rVV10's states (180 atoms): 2,795 s on 32 vCPUs (AMD EPYC 9755).", "basin hopping on the learned potentials PET-MAD-XS and PET-MAD-S (1.6), 2 runs (192 atoms): 8,560 to 8,935 s each on 16 vCPUs (AMD EPYC).", "r²SCAN+rVV10 relaxations of a coverage's candidates in our DFT code, with other functionals' single points (192 atoms): 9,668 s on 16 vCPUs (Intel Xeon).", "relaxations with a learned potential, and not DFT, 3 runs (192 atoms): 2 to 3 s each on one shared H100.", "r²SCAN+rVV10 relaxations of the surfaces that products leave behind, in our DFT code, with other functionals' single points (189 atoms): 1,387 s on 16 vCPUs (AMD EPYC).", "HSE06 single points in our DFT code, from r²SCAN+rVV10's states (192 atoms): 109 s on one H100."]}